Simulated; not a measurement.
{"formula": "CuTe2I", "space_group": "P2_1/c", "property": "refractive index and optical absorption", "method": {"name": "r²SCAN+rVV10 by independent particles, moved to HSE06's gap, without excitons, local fields, phonons or spin–orbit coupling", "program": "dft", "known_error": "In our tests on 54 crystals with direct gaps over 1.2 eV, it missed the refractive index measured below the gap by 3% on average, while Abbe numbers were about a quarter too high, and absorption near the edge was often only half the measured."}, "notes": ["Local fields would lower the index and the absorption most for light polarised perpendicular to its layers. In our tests on four layered semiconductors, that index less the one within the layers was 0.2 to 0.6 too high, so a large birefringence may be half the real one, and a small one many times too small or of the wrong sign. If p, d or f levels of Te and I form a band edge, spin–orbit coupling mixes them, which can brighten a weak or forbidden transition, though not one that parity forbids.", "The onsets share the error of HSE06's gap. In our tests on 80 compounds of Cu or Ag, HSE06 missed the measured gap by 0.35 eV on average, and was usually too narrow.", "Coordinates of k are in the reciprocal axes of the conventional cell.", "The remaining notes are on the crystal's structure and ground state.", "r²SCAN+rVV10 puts Cu's and Ag's filled d levels too high, so such a compound's gap is typically 0.6 to 1.1 eV too narrow, and can close."], "caution": "Some of these results are doubtful; see the notes after them.", "values": {"refractive_index_at_long_wavelengths": 3.19, "electronic_permittivity": 10.2, "refractive_index_at_589_nm": 4.11, "refractive_index_at_589_nm_by_polarisation": {"at 47° from c": 4.06, "along b": 3.95, "at 21° from a": 4.31}, "birefringence_at_long_wavelengths": 0.374, "birefringence_at_589_nm": 0.36, "abbe_number": null, "onset_of_direct_absorption_at_1_per_μm_eV": 1.63, "onset_above_band_gap_eV": 0.17, "onset_of_direct_absorption_at_10_per_μm_eV": 1.79, "direct_absorption_at_589_nm_per_μm": 20, "efficiency_of_an_ideal_solar_cell_0.5_μm_thick_by_direct_absorption_percent": 26.4}, "structure": {"cell": {"a": 8.658, "b": 5.013, "c": 12.852, "beta": 115.95}, "sites": [["Cu", "4e", 0.1909, 0.1422, 0.2507], ["Te", "4e", 0.2819, 0.0076, 0.646], ["Te", "4e", 0.42, 0.7063, 0.854], ["I", "4e", 0.0936, 0.1054, 0.8896]], "relaxed_in": "r²SCAN+rVV10", "starting_structure": "a measured one from the Crystallography Open Database"}, "ground_state": {"method": "r²SCAN+rVV10", "program": "dft", "energy_above_hull_meV_per_atom": 0, "magnetic_order": "none"}, "notes_on_the_results": {"notes": ["Every transition is moved up by 0.62 eV, which makes the least direct gap 1.59 eV, as in HSE06. The band gap in HSE06 is 1.46 eV, and without phonons nothing is absorbed between the two.", "The transition across r²SCAN+rVV10's least direct gap, at a point near k = (0.42, 0, −0.47), is weak: its Kane energy 2|p|²/m is 0.09 eV, as a mean over polarisations. The first transition at that point whose mean Kane energy is 1 eV or more lies 0.67 eV higher.", "The polarisations' onsets lie close together: their spread, from where one reaches 1 per μm to where all do, is 0.02 eV.", "Up to 9 eV, the mean ε₂, smoothed by 0.1 eV, has peaks of 13 at 2.9 eV and 7.1 at 5.7 eV.", "Light of 589 nm lies above the direct gap, so the index there is the real part of a complex one, which we haven't tested and which can change fast with the wavelength. The mean index doesn't rise from 656 nm to 486, where it is 3.94 and 3.67, so it has no Abbe number.", "Sunlight (AM1.5G) offers 30.5 mA/cm² above the band gap of 1.46 eV, of which a film 500 nm thick on a mirror, with no reflection at its front, absorbs 24.8 by direct transitions. With only the radiative loss of a perfect absorber with that gap, a film's efficiency would be 26.4%.", "Spin–orbit coupling, which is left out, narrows the least direct gap by 0.11 eV, and may move the onsets by as much.", "The remaining notes are on the crystal's structure and ground state.", "Learned potentials relaxed some other structures of this formula and put them higher, and DFT didn't calculate them, so one may still be lower."]}, "run_times": {"this_property": ["HSE06 single point with band energies (16 atoms, 36 k-points, bands at 10 k-points): 56 s on 32 vCPUs (AMD EPYC).", "r²SCAN+rVV10 single point with independent-particle optics (16 atoms, 72 k-points, 224 bands, k·p interpolation between the k-points): 53 s on 16 vCPUs (AMD EPYC).", "r²SCAN+rVV10 single point with independent-particle optics (16 atoms, 72 k-points, 1 k-point for the optics, 26 empty bands): 40 s on 16 vCPUs (AMD EPYC).", "Together these used 55 vCPU-minutes."]}}